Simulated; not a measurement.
{"formula": "BaSrAuAs", "space_group": "F-43m", "property": "piezoelectric response", "method": {"name": "r²SCAN+rVV10, from the Berry phases and stresses of strained cells, the Born charges and the vibrations at Γ, at 0 K, with the response to a field in r²SCAN", "program": "dft", "known_error": "In our tests of r²SCAN on three crystals like wurtzite, d₃₃ was 2 to 20% from the measured one, and a soft crystal's coefficients, or those whose electrons' and atoms' parts largely cancel, can be much further off."}, "notes": ["The coefficients are the independent ones of one domain, in Voigt's notation, with x along a and y in the plane of a and b. e is for a held strain, and d for a free crystal. Both change sign in the inverted crystal.", "The values leave out spin–orbit coupling."], "caution": "Some of these results are doubtful; see the notes after them.", "values": {"largest_longitudinal_e_C_per_m2": 0.12, "largest_longitudinal_d_pC_per_N": 3.0, "largest_shear_d_pC_per_N": 5.2, "size_of_hydrostatic_d_pC_per_N": 0.0, "largest_longitudinal_g_mV_m_per_N": 11.1, "largest_thickness_coupling_k2_percent": 0.1, "largest_shear_thickness_coupling_k2_percent": 0.2, "largest_clamped_film_e31f_C_per_m2": 0.14, "largest_harvesting_figure_GPa": 0.07, "e_C_per_m2": {"e14": -0.1}, "d_pC_per_N": {"d14": -5.2}, "elastic_constants_GPa": {"C11": 93.4, "C12": 20.9, "C44": 19.7}}, "structure": {"cell": {"a": 7.752}, "sites": [["Ba", "4a", 0, 0, 0], ["Sr", "4b", 0.5, 0.5, 0.5], ["Au", "4c", 0.25, 0.25, 0.25], ["As", "4d", 0.75, 0.75, 0.75]], "relaxed_in": "r²SCAN+rVV10", "starting_structure": "a calculated one from the Alexandria database"}, "ground_state": {"method": "r²SCAN+rVV10", "program": "dft", "energy_above_hull_meV_per_atom": 44, "magnetic_order": "none"}, "notes_on_the_results": {"notes": ["The longitudinal e is largest in size along [111], at −0.12 C/m². Of that, +0.12 comes from the electrons with the atoms held, and −0.24 from the atoms' shifts, to which the vibration at 115 cm⁻¹ (68% As and 28% Ba, by kinetic energy) gives −0.25.", "A plate's most nearly longitudinal thickness vibration has a coupling k² of up to 0.1%, with the plate's normal along [111]. Along it, the static permittivity with the cell held is 30.8, and the stiffness against stretching is 71 GPa. A shear thickness vibration's k² is up to 0.2%, with the normal along [110]. Its motion is along (x, y, z) = (0.00, 0.00, 1.00), with an e of 0.10 C/m² in size and a stiffness at zero field of 19.7 GPa. The static permittivity along that normal is 30.8.", "In a film that its substrate holds in the plane, the transverse coefficient e₃₁,f, which is the charge on its faces for a stretch in the plane, is up to 0.14 C/m² in size, with the film's normal along (x, y, z) = (0.40, 0.40, 0.83). With that normal, e₃₁,f is +0.14 C/m² for a stretch along (x, y, z) = (0.71, −0.71, 0.00), against +0.04 for one across that. Of the +0.14, −0.13 comes from the electrons with the atoms held, and +0.27 from the atoms' shifts, to which the vibration at 115 cm⁻¹ (68% As and 28% Ba, by kinetic energy) gives +0.29. The harvesting figure e₃₁,f²/ε is up to 0.07 GPa, with the normal along (x, y, z) = (0.40, 0.40, 0.83), where the film's relative permittivity is 30.9.", "In size, the largest longitudinal d is 3.0 pC/N, along [111]. The largest voltage coefficient g of a plate with electrodes on its faces, which is d over the free crystal's permittivity, both along its normal, is 11.1 mV m/N, along [111]. The largest shear coefficient of any cut is 5.2 pC/N in size, with the field along [001], and the shear in the plane normal to the field. The crystal isn't polar, so an equal pressure on all sides gives no polarisation.", "A run warned that its k-mesh is coarse for the Berry phase, since the states at two neighbouring points overlap by only 0.70. So e and the figures that follow from it may be off, by an amount that we haven't tested.", "The remaining notes are on the crystal's structure and ground state.", "At its size, the gap in r²SCAN+rVV10 is typically 20 to 40% too narrow, by our tests, and can be under half the real one."]}, "run_times": {"this_property": ["r²SCAN+rVV10 finite-difference Γ-point phonons with their ground state (4 atoms, 6×6×6 k-mesh): 29 s on 4 vCPUs (Intel Xeon).", "r²SCAN DFPT permittivity and Born charges with their ground state (4 atoms, 6×6×6 k-mesh, 10×10×10 k-mesh for the density and further k-points of its own for the field's response): 84 s on 4 vCPUs (AMD EPYC).", "r²SCAN+rVV10 single point with Berry-phase polarisation, 3 runs (4 atoms, 6×6×6 k-mesh): 8 to 14 s each on 4 vCPUs (Intel Xeon), summing to 35 s.", "Together these used 9.9 vCPU-minutes."]}}